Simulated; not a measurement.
{"formula": "Lu2MoO6", "space_group": "I4_1/acd", "property": "Bader charges", "method": {"name": "r²SCAN, with Bader's analysis of the density", "program": "our DFT code", "known_error": "In our tests on over 100 crystals, our DFT code's and VASP's mean charges of an element differed by 0.01 e in the median, and by about 0.3 e at most, in perchlorates, where our DFT code's match a calculation with all the electrons."}, "notes": ["Sites are numbered by element in the order of the structure's list, and are given only where an element's atoms differ by 0.05 e or more.", "A Bader charge is not an oxidation state: in a salt it's usually smaller, and in an alloy it also counts how the atoms share the space.", "Our own script averages the atoms' charges, and gives any maximum of the density on a bond between two like atoms of a non-metal or metalloid to those atoms.", "The remaining notes are on the crystal's structure and ground state.", "The gap in r²SCAN is typically 20 to 30% too narrow, by our tests."], "structure": {"origin_choice": 2, "cell": {"a": 5.372, "c": 30.573}, "sites": [["Lu", "16d", 0, 0.25, 0.0361], ["Mo", "8a", 0, 0.25, 0.375], ["O", "16e", 0.2412, 0, 0.25], ["O", "32g", 0.1736, 0.0654, 0.8371]], "relaxed_in": "r²SCAN", "starting_structure": "a guess, made by putting other elements into another crystal's structure, and relaxing or resizing it with learned potentials"}, "values": {"mean_charges_e": {"Lu": 2.24, "Mo": 2.78, "O": -1.21}, "charges_of_unlike_sites_e": {"O1": -1.4, "O2": -1.12}, "mean_basin_volumes_Å3": {"Lu": 11.8, "Mo": 9.3, "O": 12.9}}, "ground_state": {"method": "r²SCAN", "program": "our DFT code", "energy_above_hull_meV_per_atom": 23, "magnetic_order": "none"}, "notes_on_the_results": {"notes": ["The remaining notes are on the crystal's structure and ground state.", "The crystal lies 23 meV per atom above another structure of this formula, one from the Materials Project in space group C2/c."]}, "run_times": {"this_property": ["Our DFT code, r²SCAN single point with Bader charges (36 atoms, 100 k-points): 30 s on 16 vCPUs (Intel Xeon)."]}}